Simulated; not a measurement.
{"material": "amorphous B₀.₇Al₀.₃O₁.₅ on Si", "family": "amorphous insulators on silicon, germanium and other cubic channels", "design": {"channel": "Si", "host": "B", "guest": "Al", "share": 0.3, "nitrogen": 0}, "what": "one periodic stack of amorphous B₀.₇Al₀.₃O₁.₅ and Si(001), with two interfaces", "formula": "Al17B39O100Si88", "method": "A stack is periodic, with two abrupt interfaces on Si(001), and has no native oxide, interlayer, hydrogen or fixed charge. The insulator has just enough extra anions to take the electrons of the faces' cut bonds. The insulator was melted and quenched between the faces by the learned potential PET-MAD, with every mass set to 25 u, under restraints that keep the channel whole, its back bonds free of anions, the anions apart and the film unpolarised. Then r²SCAN relaxed it for up to about eight steps at one k-point, with the channel's inner planes held, and lined up the two sides by the potentials at their atoms. The insulator's edges are medians over 6 cells of the glass alone, which PET-MAD quenched and r²SCAN relaxed. They are from PBE0 with 1/ε∞ of exact exchange, in one snapshot of PET-MAD's zero-point and 300 K vibrations. The channel's edges are HSE06's at r²SCAN's lattice, with the valence edge raised as spin–orbit coupling raises r²SCAN's. The code is our DFT code, but for the channel's lattice and spin–orbit shift and the glass's ε∞, which are VASP's.", "check_against_measurements": {"summary": "This method failed its check, against internal photoemission from one group on 12 channels and photoemission from seven groups on silicon. Between channels, a change in the insulator's conduction edge over the channel's valence edge was 0.68 eV off (root mean square), where 0.5 was allowed and predicting no change gives 0.70. A change of insulator was 0.69 eV off for electrons, against 0.64, and 0.87 for holes, against 0.92. Without silica, both were about twice as far off as predicting no change. Against internal photoemission, the conduction edges of insulators other than silica lay 0.5 eV too low on silicon, on average, and 0.5 eV too high on germanium. Barriers for holes were 0.7 eV too high on average, and Al₂O₃'s and HfO₂'s on silicon 0.9 to 2.3 eV too high. Nine of the alloy channels weren't compared, SiGe among them. The channel's gap, which the barrier for electrons subtracts, is unchecked, as are the density, the permittivity and the bonds.", "properties": {}}, "caveats": ["The potential feels no long-range field, and it sets where the ions near the interface end up, and so the interface's dipole. Melting eight pairs again in r²SCAN moved their mean barriers by up to 0.7 eV, and the standard errors leave that out.", "A stack has a gap if r²SCAN gives it over 0.3 eV at its one k-point. The others are averaged in, and the mean is unsound if they are the majority.", "By our own rule, a cell is partly crystallised if its cations' strongest Bragg peak is over half a perfect crystal's. Glassy ones have 0.15 to 0.4 of it, and some lie between.", "The hybrid's gaps of these glasses can miss those of real films by about 2 eV either way. Silica's is 9.9 eV against a measured 8.9 (Afanas'ev and Stesmans, 2000)."], "this_stack": {"electron_barrier_ev": 1.153, "hole_barrier_ev": 6.974, "r2scan_gap_at_one_k_point_ev": 1.219}, "mean_of_all_stacks": {"electron_barrier_ev": 2.557, "hole_barrier_ev": 5.57, "percent_with_a_gap": 90.0}, "partly_crystallised": false, "strongest_bragg_peak_of_the_cations": 0.163, "mean_atom_of_the_channel_faces": {"bonds_to_insulator_anions": 2.0, "bonds_to_insulator_cations": 0.0, "bonds_along_the_face": 0.0, "share_with_under_four_bonds": 0.0}, "largest_force_left_ev_angstrom": 0.134, "quench_ps": 14.1, "structure_from_learned_potential": {"lattice_angstrom": [[10.88, 0.0, 0.0], [0.0, 10.88, 0.0], [0.0, 0.0, 32.83]], "sites_fractional": [["Si", 0.9636, 0.9789, 0.4138], ["Si", 0.2677, 0.264, 0.4152], ["Si", 0.0044, 0.5, 0.4131], ["Si", 0.2939, 0.7958, 0.416], ["Si", 0.5025, 0.9996, 0.4062], ["Si", 0.7024, 0.2118, 0.4159], ["Si", 0.4674, 0.4778, 0.4105], ["Si", 0.7756, 0.7538, 0.4172], ["Si", 0.124, 0.3686, 0.3733], ["Si", 0.3715, 0.1274, 0.3703], ["Si", 0.1277, 0.8816, 0.3767], ["Si", 0.3702, 0.6324, 0.3729], ["Si", 0.6171, 0.3686, 0.3732], ["Si", 0.8593, 0.1214, 0.3734], ["Si", 0.6314, 0.8623, 0.3732], ["Si", 0.8783, 0.6219, 0.3717], ["Si", 0.9944, 0.2456, 0.3329], ["Si", 0.2457, 0.0003, 0.3313], ["Si", 0.005, 0.7521, 0.3328], ["Si", 0.2461, 0.5005, 0.3321], ["Si", 0.498, 0.2495, 0.3297], ["Si", 0.7458, 0.9946, 0.3306], ["Si", 0.5009, 0.7469, 0.3312], ["Si", 0.7473, 0.4966, 0.3326], ["Si", 0.125, 0.125, 0.29], ["Si", 0.375, 0.375, 0.29], ["Si", 0.125, 0.625, 0.29], ["Si", 0.375, 0.875, 0.29], ["Si", 0.625, 0.125, 0.29], ["Si", 0.875, 0.375, 0.29], ["Si", 0.625, 0.625, 0.29], ["Si", 0.875, 0.875, 0.29], ["Si", 0.0, 0.0, 0.2485], ["Si", 0.25, 0.25, 0.2485], ["Si", 0.0, 0.5, 0.2485], ["Si", 0.25, 0.75, 0.2485], ["Si", 0.5, 0.0, 0.2485], ["Si", 0.75, 0.25, 0.2485], ["Si", 0.5, 0.5, 0.2485], ["Si", 0.75, 0.75, 0.2485], ["Si", 0.125, 0.375, 0.2071], ["Si", 0.375, 0.125, 0.2071], ["Si", 0.125, 0.875, 0.2071], ["Si", 0.375, 0.625, 0.2071], ["Si", 0.625, 0.375, 0.2071], ["Si", 0.875, 0.125, 0.2071], ["Si", 0.625, 0.875, 0.2071], ["Si", 0.875, 0.625, 0.2071], ["Si", 0.0, 0.25, 0.1657], ["Si", 0.25, 0.0, 0.1657], ["Si", 0.0, 0.75, 0.1657], ["Si", 0.25, 0.5, 0.1657], ["Si", 0.5, 0.25, 0.1657], ["Si", 0.75, 0.0, 0.1657], ["Si", 0.5, 0.75, 0.1657], ["Si", 0.75, 0.5, 0.1657], ["Si", 0.125, 0.125, 0.1243], ["Si", 0.375, 0.375, 0.1243], ["Si", 0.125, 0.625, 0.1243], ["Si", 0.375, 0.875, 0.1243], ["Si", 0.625, 0.125, 0.1243], ["Si", 0.875, 0.375, 0.1243], ["Si", 0.625, 0.625, 0.1243], ["Si", 0.875, 0.875, 0.1243], ["Si", 0.003, 0.0018, 0.0821], ["Si", 0.2453, 0.2546, 0.0816], ["Si", 0.0012, 0.5029, 0.0813], ["Si", 0.2484, 0.7491, 0.0809], ["Si", 0.4979, 0.0063, 0.0852], ["Si", 0.7491, 0.2483, 0.0817], ["Si", 0.5019, 0.4999, 0.0807], ["Si", 0.7527, 0.7433, 0.0846], ["Si", 0.1266, 0.3844, 0.0374], ["Si", 0.376, 0.1291, 0.0428], ["Si", 0.1241, 0.8776, 0.0389], ["Si", 0.3804, 0.6305, 0.0386], ["Si", 0.6229, 0.3673, 0.0383], ["Si", 0.8828, 0.1307, 0.0405], ["Si", 0.6272, 0.8765, 0.0497], ["Si", 0.8731, 0.6254, 0.0396], ["Si", 0.9825, 0.2768, 0.9961], ["Si", 0.2756, 0.9876, 0.0013], ["Si", 0.9718, 0.7768, 0.9986], ["Si", 0.2767, 0.4899, 0.995], ["Si", 0.4716, 0.2653, 0.9959], ["Si", 0.7667, 0.9772, 0.0086], ["Si", 0.4893, 0.7897, 0.004], ["Si", 0.7676, 0.4754, 0.9997], ["B", 0.7882, 0.4452, 0.8312], ["O", 0.6447, 0.4751, 0.6891], ["O", 0.2635, 0.2961, 0.5453], ["B", 0.6295, 0.3321, 0.5787], ["O", 0.2782, 0.499, 0.8785], ["O", 0.5669, 0.3175, 0.7319], ["O", 0.7361, 0.273, 0.571], ["B", 0.1517, 0.6558, 0.4674], ["O", 0.2845, 0.0193, 0.6381], ["O", 0.6159, 0.9218, 0.6915], ["O", 0.3225, 0.9014, 0.757], ["B", 0.0035, 0.0525, 0.4954], ["O", 0.623, 0.0198, 0.9072], ["B", 0.7891, 0.1262, 0.6672], ["O", 0.5279, 0.7492, 0.7481], ["B", 0.79, 0.6774, 0.7172], ["O", 0.8858, 0.08, 0.8921], ["B", 0.9185, 0.8844, 0.8181], ["B", 0.986, 0.0773, 0.8667], ["O", 0.7347, 0.6851, 0.4577], ["B", 0.0719, 0.7414, 0.9193], ["Al", 0.4902, 0.8978, 0.7578], ["O", 0.4652, 0.9099, 0.8131], ["B", 0.2389, 0.1363, 0.6423], ["B", 0.7906, 0.1844, 0.5943], ["B", 0.8087, 0.396, 0.4624], ["O", 0.1824, 0.844, 0.5569], ["B", 0.6732, 0.0848, 0.9391], ["O", 0.245, 0.3066, 0.8161], ["O", 0.2696, 0.2229, 0.6125], ["O", 0.316, 0.6348, 0.6466], ["O", 0.1323, 0.8524, 0.9167], ["O", 0.9152, 0.091, 0.6687], ["B", 0.3141, 0.5819, 0.609], ["O", 0.1059, 0.0454, 0.8877], ["O", 0.5179, 0.2802, 0.5678], ["B", 0.7231, 0.6075, 0.4932], ["O", 0.51, 0.3102, 0.8705], ["B", 0.5363, 0.5135, 0.6108], ["O", 0.2431, 0.5365, 0.9493], ["O", 0.6946, 0.5369, 0.9604], ["Al", 0.6948, 0.8379, 0.6542], ["B", 0.7529, 0.5774, 0.9261], ["O", 0.2213, 0.8863, 0.8509], ["O", 0.2592, 0.2511, 0.9006], ["O", 0.7507, 0.2822, 0.457], ["O", 0.6394, 0.0276, 0.5588], ["B", 0.8963, 0.6644, 0.5491], ["B", 0.3684, 0.952, 0.6176], ["O", 0.1012, 0.5947, 0.4346], ["B", 0.2875, 0.2026, 0.8002], ["O", 0.0443, 0.4072, 0.8644], ["B", 0.312, 0.5552, 0.9129], ["O", 0.9907, 0.1599, 0.5174], ["B", 0.5305, 0.8335, 0.8397], ["O", 0.02, 0.9333, 0.6979], ["O", 0.743, 0.1863, 0.9327], ["O", 0.6032, 0.6079, 0.5123], ["B", 0.6377, 0.0264, 0.712], ["O", 0.2432, 0.7415, 0.4594], ["O", 0.9387, 0.8563, 0.7788], ["B", 0.9874, 0.1755, 0.5583], ["B", 0.5937, 0.6461, 0.751], ["O", 0.5097, 0.8542, 0.8816], ["O", 0.6013, 0.1015, 0.4278], ["O", 0.2137, 0.0914, 0.8053], ["B", 0.5836, 0.4364, 0.7254], ["O", 0.1648, 0.1622, 0.6735], ["B", 0.1579, 0.9222, 0.8839], ["Al", 0.1587, 0.1513, 0.9286], ["Al", 0.2789, 0.1643, 0.5049], ["O", 0.2348, 0.5912, 0.5793], ["O", 0.2235, 0.2059, 0.4579], ["O", 0.4093, 0.632, 0.9136], ["O", 0.7369, 0.1634, 0.6323], ["O", 0.3751, 0.8287, 0.6234], ["O", 0.6668, 0.4314, 0.839], ["O", 0.807, 0.6627, 0.5257], ["O", 0.5415, 0.5313, 0.7498], ["O", 0.1144, 0.6341, 0.5053], ["O", 0.3246, 0.8071, 0.6929], ["B", 0.5848, 0.9538, 0.5866], ["O", 0.4142, 0.4924, 0.5988], ["Al", 0.0525, 0.1181, 0.7996], ["O", 0.2396, 0.0578, 0.9602], ["O", 0.4911, 0.2094, 0.9507], ["O", 0.9894, 0.06, 0.4547], ["O", 0.6201, 0.2321, 0.813], ["O", 0.0109, 0.1981, 0.8444], ["O", 0.5211, 0.5431, 0.4506], ["Al", 0.5412, 0.2071, 0.7691], ["O", 0.9181, 0.4142, 0.442], ["O", 0.6277, 0.8601, 0.6079], ["O", 0.5699, 0.7669, 0.964], ["Al", 0.2069, 0.3669, 0.864], ["O", 0.6857, 0.658, 0.8994], ["O", 0.1592, 0.7657, 0.7394], ["O", 0.7139, 0.6845, 0.6786], ["O", 0.6301, 0.4452, 0.5961], ["O", 0.3676, 0.3734, 0.424], ["O", 0.061, 0.6706, 0.886], ["O", 0.6675, 0.0319, 0.9763], ["O", 0.3889, 0.1759, 0.7791], ["B", 0.3334, 0.7575, 0.655], ["O", 0.4277, 0.476, 0.5116], ["Al", 0.0072, 0.8037, 0.7356], ["O", 0.0222, 0.7142, 0.9568], ["O", 0.9073, 0.7013, 0.7128], ["B", 0.8338, 0.1897, 0.9042], ["Al", 0.1372, 0.6927, 0.5534], ["B", 0.1999, 0.2487, 0.5792], ["Al", 0.0517, 0.1027, 0.7032], ["B", 0.9242, 0.9577, 0.6715], ["O", 0.7581, 0.4795, 0.4869], ["O", 0.871, 0.3571, 0.8206], ["B", 0.9448, 0.314, 0.8541], ["O", 0.3736, 0.3771, 0.9888], ["O", 0.8459, 0.8861, 0.6534], ["O", 0.8648, 0.8797, 0.9875], ["O", 0.0412, 0.2237, 0.9545], ["O", 0.7247, 0.1118, 0.7021], ["B", 0.6402, 0.5823, 0.6689], ["O", 0.0214, 0.1465, 0.7507], ["B", 0.2643, 0.819, 0.7293], ["O", 0.0384, 0.9449, 0.5139], ["O", 0.979, 0.9969, 0.8295], ["O", 0.9845, 0.6726, 0.5741], ["O", 0.434, 0.1429, 0.5064], ["Al", 0.3958, 0.3898, 0.5523], ["O", 0.8743, 0.8646, 0.4271], ["O", 0.0762, 0.2368, 0.5797], ["O", 0.5623, 0.6053, 0.6372], ["O", 0.4184, 0.0586, 0.8844], ["Al", 0.4242, 0.2161, 0.9019], ["O", 0.8509, 0.8226, 0.8453], ["O", 0.3997, 0.9012, 0.4278], ["Al", 0.3, 0.9532, 0.8114], ["O", 0.4583, 0.0046, 0.5919], ["Al", 0.5378, 0.7161, 0.9165], ["O", 0.8942, 0.129, 0.5823], ["Al", 0.75, 0.7001, 0.8498], ["B", 0.5165, 0.5425, 0.4924], ["B", 0.1485, 0.9447, 0.536], ["O", 0.3795, 0.8842, 0.99], ["Al", 0.9681, 0.5463, 0.8778], ["O", 0.6113, 0.7505, 0.8275], ["Al", 0.5105, 0.1193, 0.5497], ["O", 0.8668, 0.5461, 0.9179], ["B", 0.5128, 0.9861, 0.893], ["O", 0.568, 0.0442, 0.7472], ["O", 0.8688, 0.2985, 0.8891], ["B", 0.5974, 0.3203, 0.8414], ["O", 0.7237, 0.6512, 0.7506], ["O", 0.84, 0.5651, 0.8386], ["O", 0.8746, 0.3776, 0.986], ["O", 0.2165, 0.0506, 0.5356]]}, "structure_after_r2scan": {"lattice_angstrom": [[10.88, 0.0, 0.0], [0.0, 10.88, 0.0], [0.0, 0.0, 32.83]], "sites_fractional": [["Si", 0.9655, 0.9763, 0.4128], ["Si", 0.269, 0.2668, 0.4135], ["Si", 0.0048, 0.5016, 0.4124], ["Si", 0.295, 0.7982, 0.4157], ["Si", 0.5031, 0.0011, 0.4063], ["Si", 0.7016, 0.2126, 0.4157], ["Si", 0.4669, 0.4782, 0.4109], ["Si", 0.7757, 0.7564, 0.4157], ["Si", 0.124, 0.3705, 0.3732], ["Si", 0.3727, 0.1285, 0.3702], ["Si", 0.1296, 0.882, 0.3764], ["Si", 0.3718, 0.6338, 0.3735], ["Si", 0.6166, 0.3696, 0.3737], ["Si", 0.86, 0.1217, 0.3742], ["Si", 0.6314, 0.8642, 0.3733], ["Si", 0.878, 0.6226, 0.3717], ["Si", 0.9948, 0.246, 0.3328], ["Si", 0.247, 0.0013, 0.331], ["Si", 0.0054, 0.7522, 0.3324], ["Si", 0.2474, 0.5018, 0.332], ["Si", 0.4987, 0.2505, 0.3295], ["Si", 0.7466, 0.9955, 0.3306], ["Si", 0.5017, 0.7477, 0.3311], ["Si", 0.7476, 0.4965, 0.3324], ["Si", 0.125, 0.125, 0.29], ["Si", 0.375, 0.375, 0.29], ["Si", 0.125, 0.625, 0.29], ["Si", 0.375, 0.875, 0.29], ["Si", 0.625, 0.125, 0.29], ["Si", 0.875, 0.375, 0.29], ["Si", 0.625, 0.625, 0.29], ["Si", 0.875, 0.875, 0.29], ["Si", 0.0, 0.0, 0.2485], ["Si", 0.25, 0.25, 0.2485], ["Si", 0.0, 0.5, 0.2485], ["Si", 0.25, 0.75, 0.2485], ["Si", 0.5, 0.0, 0.2485], ["Si", 0.75, 0.25, 0.2485], ["Si", 0.5, 0.5, 0.2485], ["Si", 0.75, 0.75, 0.2485], ["Si", 0.125, 0.375, 0.2071], ["Si", 0.375, 0.125, 0.2071], ["Si", 0.125, 0.875, 0.2071], ["Si", 0.375, 0.625, 0.2071], ["Si", 0.625, 0.375, 0.2071], ["Si", 0.875, 0.125, 0.2071], ["Si", 0.625, 0.875, 0.2071], ["Si", 0.875, 0.625, 0.2071], ["Si", 0.0, 0.25, 0.1657], ["Si", 0.25, 0.0, 0.1657], ["Si", 0.0, 0.75, 0.1657], ["Si", 0.25, 0.5, 0.1657], ["Si", 0.5, 0.25, 0.1657], ["Si", 0.75, 0.0, 0.1657], ["Si", 0.5, 0.75, 0.1657], ["Si", 0.75, 0.5, 0.1657], ["Si", 0.125, 0.125, 0.1243], ["Si", 0.375, 0.375, 0.1243], ["Si", 0.125, 0.625, 0.1243], ["Si", 0.375, 0.875, 0.1243], ["Si", 0.625, 0.125, 0.1243], ["Si", 0.875, 0.375, 0.1243], ["Si", 0.625, 0.625, 0.1243], ["Si", 0.875, 0.875, 0.1243], ["Si", 0.0039, 0.0007, 0.0825], ["Si", 0.2466, 0.2538, 0.0818], ["Si", 0.0026, 0.5012, 0.0816], ["Si", 0.2495, 0.7479, 0.0814], ["Si", 0.4988, 0.0056, 0.0856], ["Si", 0.7504, 0.2469, 0.0821], ["Si", 0.5024, 0.4983, 0.0813], ["Si", 0.7532, 0.7426, 0.0851], ["Si", 0.1286, 0.3833, 0.0373], ["Si", 0.3767, 0.1276, 0.043], ["Si", 0.1252, 0.876, 0.0393], ["Si", 0.3818, 0.6284, 0.0392], ["Si", 0.6226, 0.3649, 0.0389], ["Si", 0.8838, 0.1289, 0.0407], ["Si", 0.6284, 0.8762, 0.0503], ["Si", 0.8734, 0.6234, 0.0404], ["Si", 0.9839, 0.2747, 0.9974], ["Si", 0.2776, 0.9844, 0.0023], ["Si", 0.9723, 0.7744, 0.0005], ["Si", 0.2805, 0.4873, 0.9961], ["Si", 0.473, 0.2625, 0.9968], ["Si", 0.7691, 0.975, 0.0096], ["Si", 0.4906, 0.7879, 0.0058], ["Si", 0.7695, 0.472, 0.0018], ["B", 0.7951, 0.4394, 0.8324], ["O", 0.6462, 0.4784, 0.6896], ["O", 0.2625, 0.2991, 0.5445], ["B", 0.6273, 0.3385, 0.5788], ["O", 0.2828, 0.4947, 0.8792], ["O", 0.5775, 0.3161, 0.7326], ["O", 0.7348, 0.2804, 0.5719], ["B", 0.1529, 0.6577, 0.4674], ["O", 0.2828, 0.0131, 0.6351], ["O", 0.6147, 0.9198, 0.6906], ["O", 0.3279, 0.8957, 0.7598], ["B", 0.0114, 0.0432, 0.4951], ["O", 0.6243, 0.0195, 0.907], ["B", 0.7884, 0.1306, 0.6674], ["O", 0.5346, 0.7454, 0.7491], ["B", 0.7957, 0.6809, 0.7153], ["O", 0.889, 0.0751, 0.8911], ["B", 0.9252, 0.8816, 0.8173], ["B", 0.9919, 0.0728, 0.8672], ["O", 0.7326, 0.6906, 0.4571], ["B", 0.0739, 0.7378, 0.9216], ["Al", 0.4944, 0.8927, 0.7598], ["O", 0.4736, 0.9031, 0.8147], ["B", 0.2406, 0.1314, 0.6396], ["B", 0.7888, 0.1907, 0.5945], ["B", 0.8089, 0.3987, 0.4615], ["O", 0.2039, 0.8487, 0.5579], ["B", 0.6757, 0.0826, 0.9395], ["O", 0.2481, 0.3019, 0.8172], ["O", 0.2741, 0.2178, 0.6105], ["O", 0.315, 0.6371, 0.6489], ["O", 0.1332, 0.8499, 0.9189], ["O", 0.9157, 0.0998, 0.67], ["B", 0.3093, 0.5846, 0.6109], ["O", 0.1091, 0.0423, 0.8887], ["O", 0.5162, 0.2842, 0.5686], ["B", 0.7241, 0.6113, 0.4912], ["O", 0.5147, 0.2996, 0.8704], ["B", 0.5306, 0.5177, 0.6114], ["O", 0.2483, 0.5359, 0.9497], ["O", 0.6981, 0.5333, 0.9614], ["Al", 0.6958, 0.84, 0.6527], ["B", 0.7587, 0.5728, 0.9278], ["O", 0.2245, 0.8816, 0.8532], ["O", 0.2627, 0.2454, 0.9012], ["O", 0.7492, 0.2857, 0.4569], ["O", 0.6425, 0.0382, 0.5601], ["B", 0.9028, 0.6831, 0.5469], ["B", 0.3695, 0.9473, 0.6151], ["O", 0.0998, 0.5953, 0.4358], ["B", 0.2951, 0.201, 0.8008], ["O", 0.05, 0.4024, 0.865], ["B", 0.3178, 0.5515, 0.9138], ["O", 0.9892, 0.1465, 0.5187], ["B", 0.5399, 0.8265, 0.8415], ["O", 0.0207, 0.9388, 0.697], ["O", 0.7469, 0.183, 0.932], ["O", 0.6069, 0.6133, 0.5125], ["B", 0.6372, 0.0229, 0.7117], ["O", 0.2433, 0.744, 0.4595], ["O", 0.9411, 0.8579, 0.7771], ["B", 0.9878, 0.1697, 0.5587], ["B", 0.6041, 0.6453, 0.7522], ["O", 0.5175, 0.8478, 0.8828], ["O", 0.6013, 0.1023, 0.4291], ["O", 0.2255, 0.0867, 0.8062], ["B", 0.5927, 0.4356, 0.7268], ["O", 0.1702, 0.1588, 0.6718], ["B", 0.1606, 0.9184, 0.8863], ["Al", 0.1609, 0.149, 0.9307], ["Al", 0.2829, 0.1672, 0.5017], ["O", 0.2265, 0.5963, 0.5828], ["O", 0.2212, 0.2067, 0.4563], ["O", 0.418, 0.625, 0.9132], ["O", 0.7365, 0.1712, 0.6332], ["O", 0.383, 0.8263, 0.6243], ["O", 0.6741, 0.4233, 0.8407], ["O", 0.8128, 0.6682, 0.5247], ["O", 0.5572, 0.528, 0.7531], ["O", 0.1188, 0.6368, 0.5062], ["O", 0.3362, 0.8102, 0.6944], ["B", 0.5873, 0.9578, 0.5854], ["O", 0.4087, 0.4952, 0.6003], ["Al", 0.0641, 0.1142, 0.8003], ["O", 0.2437, 0.053, 0.9602], ["O", 0.4951, 0.2038, 0.9513], ["O", 0.9956, 0.052, 0.4551], ["O", 0.6289, 0.2254, 0.8133], ["O", 0.0171, 0.1932, 0.8444], ["O", 0.5206, 0.5428, 0.4516], ["Al", 0.5486, 0.2049, 0.7697], ["O", 0.9195, 0.4153, 0.4421], ["O", 0.6316, 0.8634, 0.6063], ["O", 0.5728, 0.7645, 0.9658], ["Al", 0.2122, 0.3623, 0.8656], ["O", 0.6939, 0.6567, 0.901], ["O", 0.1622, 0.7701, 0.7371], ["O", 0.7164, 0.6862, 0.6774], ["O", 0.6255, 0.4511, 0.5967], ["O", 0.3672, 0.3751, 0.4264], ["O", 0.0656, 0.6672, 0.8878], ["O", 0.6713, 0.0287, 0.9761], ["O", 0.3954, 0.1812, 0.7784], ["B", 0.34, 0.7584, 0.6565], ["O", 0.4285, 0.4887, 0.5145], ["Al", 0.0105, 0.8073, 0.7339], ["O", 0.0216, 0.7102, 0.9582], ["O", 0.9123, 0.7054, 0.7099], ["B", 0.8382, 0.185, 0.9041], ["Al", 0.143, 0.7016, 0.5529], ["B", 0.2028, 0.2441, 0.5772], ["Al", 0.0576, 0.1065, 0.703], ["B", 0.9242, 0.9663, 0.6716], ["O", 0.7597, 0.4842, 0.4862], ["O", 0.8781, 0.353, 0.8205], ["B", 0.9514, 0.3091, 0.8542], ["O", 0.3762, 0.3743, 0.9871], ["O", 0.8431, 0.8974, 0.6537], ["O", 0.8662, 0.877, 0.9879], ["O", 0.0416, 0.222, 0.9548], ["O", 0.7229, 0.1093, 0.7017], ["B", 0.6397, 0.5847, 0.6693], ["O", 0.0354, 0.146, 0.7512], ["B", 0.2706, 0.8206, 0.7301], ["O", 0.0551, 0.9388, 0.5144], ["O", 0.9876, 0.9919, 0.8292], ["O", 0.9884, 0.7009, 0.5727], ["O", 0.4384, 0.1543, 0.5051], ["Al", 0.3934, 0.3928, 0.5516], ["O", 0.876, 0.8641, 0.4281], ["O", 0.0798, 0.228, 0.5796], ["O", 0.5583, 0.6075, 0.6387], ["O", 0.4204, 0.0513, 0.8831], ["Al", 0.4274, 0.2088, 0.9032], ["O", 0.8595, 0.8174, 0.8441], ["O", 0.3997, 0.9045, 0.429], ["Al", 0.3098, 0.9494, 0.8161], ["O", 0.4585, 0.0009, 0.5894], ["Al", 0.5449, 0.7091, 0.9192], ["O", 0.8919, 0.1341, 0.5837], ["Al", 0.759, 0.6957, 0.8519], ["B", 0.5179, 0.5491, 0.4929], ["B", 0.1651, 0.9462, 0.5358], ["O", 0.3809, 0.8808, 0.9903], ["Al", 0.9759, 0.541, 0.8801], ["O", 0.621, 0.745, 0.8285], ["Al", 0.5123, 0.1251, 0.5481], ["O", 0.8717, 0.5398, 0.9187], ["B", 0.516, 0.9811, 0.8932], ["O", 0.5709, 0.0394, 0.7475], ["O", 0.8744, 0.2936, 0.8887], ["B", 0.6042, 0.3123, 0.8425], ["O", 0.7332, 0.6552, 0.7493], ["O", 0.8459, 0.5594, 0.8399], ["O", 0.875, 0.3743, 0.9865], ["O", 0.2277, 0.0554, 0.535]]}, "definitions": "The barrier for holes is the channel's valence edge less the insulator's, and that for electrons is the insulator's conduction edge less the channel's. By our own rule, the glass's valence edge passes over one filled level for every 20 anions, which in oxides usually puts it 0.2 to 0.7 eV under the highest, and with nitrogen can put it further. Its conduction edge passes over up to as many empty levels that are spread over fewer than ten atoms.", "run_times": ["r²SCAN and HSE06 on the channel's crystal in our DFT code (8 atoms): 26 s on 16 vCPUs (Intel Xeon).", "melt, quench and vibrations of the glass with PET-MAD, 6 runs (125 atoms): 2,327 to 3,425 s each on 4 vCPUs (AMD EPYC).", "r²SCAN relaxation of the glass in our DFT code, 6 runs (125 atoms): 206 to 721 s each on 16 vCPUs (AMD EPYC, Intel Xeon).", "levels of the glass in our DFT code, once with HSE06 and twice with dielectric-dependent PBE0, 6 runs (125 atoms): 221 to 334 s each on 16 vCPUs (AMD EPYC).", "melt and quench of the insulator on the channel with PET-MAD, 10 runs (244 atoms): 514 to 1,695 s each on 16 vCPUs (AMD EPYC, Intel Xeon).", "r²SCAN relaxation of the stack in our DFT code, 10 runs (244 atoms): 116 to 311 s each on 16 vCPUs (AMD EPYC, Intel Xeon)."]}